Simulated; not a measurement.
{"formula": "BaCa2Ga2Al2", "space_group": "R-3m", "property": "plasma frequency and Fermi velocity", "method": {"name": "r²SCAN", "program": "The DFT code and BoltzTraP2 26.3.1", "known_error": "In our tests on 28 metals, its plasma frequencies missed the measured ones by 13% in the median and were mostly too high, most of all in the magnets Fe and FeSn, at 1.7 and 2.6 times the measured."}, "notes": ["BoltzTraP2 interpolated the bands from 144 irreducible k-points. The sums over the Fermi surface are at 300 K, without spin–orbit coupling. The plasma frequency is Drude's, unscreened. All electrons are taken to have one mean free path λ, which isn't calculated. Correlations that make electrons heavier are left out."], "values": {"plasma_frequency_eV": 2.91, "rms_fermi_velocity_1e5_m_per_s": 4.32, "resistivity_times_mean_free_path_1e-16_ohm_m2": 25.7, "lowest_plasma_frequency_eV": 2.26, "highest_plasma_frequency_eV": 3.18, "resistivity_times_mean_free_path_along_best_axis_1e-16_ohm_m2": 21.9, "resistivity_times_mean_free_path_along_worst_axis_1e-16_ohm_m2": 39.7}, "structure": {"cell": {"a": 4.563, "c": 31.697}, "sites": [["Ba", "3a", 0, 0, 0], ["Ca", "6c", 0, 0, 0.1327], ["Ga", "6c", 0, 0, 0.2476], ["Al", "6c", 0, 0, 0.4121]], "relaxed_in": "r²SCAN", "starting_structure": "a calculated one from the Alexandria database"}, "ground_state": {"method": "r²SCAN", "program": "dft", "energy_above_hull_meV_per_atom": 66, "magnetic_order": "none"}, "notes_on_the_results": {"notes": ["The plasma frequency is 3.18 eV in the ab plane and 2.26 along c, with a root mean square of 2.91. On their own k-mesh, these sums have 0.47 states per eV and atom at the Fermi level.", "The resistivity times λ is 21.9 × 10⁻¹⁶ Ω m² in the ab plane and 39.7 along c, with a harmonic mean of 25.7."]}, "run_times": {"this_property": ["r²SCAN single point with band energies (7 atoms, 338 k-points, bands at 50 k-points): 20 s on 4 vCPUs (Intel Xeon).", "r²SCAN single point with band energies, 2 runs (7 atoms, 338 k-points): 9 s (bands at 320 k-points) and 10 s (bands at 144 k-points) on 16 vCPUs.", "BoltzTraP2, band interpolation and Boltzmann transport, 2 runs (7 atoms, 3 bands): 2 s (50 irreducible k-points) and 3 s (144 irreducible k-points) on 4 vCPUs (Intel Xeon).", "Together these used 6.7 vCPU-minutes."]}}